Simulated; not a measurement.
{"formula": "Y4BiAs2", "space_group": "Cmcm", "property": "magnetic ground state among collinear orders", "method": {"name": "r²SCAN+rVV10", "program": "dft", "known_error": "On metals with no moment on V to Ni or in an f shell in our tests, it told rightly whether a magnet has a net moment or is an antiferromagnet in 4 of 7, gave moments to 7 of 18 that have no magnetic order, and made weak magnets' moments several times too large. Its competing phases and elements may have used any of our builds. Put on one zero, their energies agreed within 0.13 meV per atom in nine of ten, but about one magnetic run in fifty ended in another state."}, "notes": ["The moments are spins alone, and a site's is that within a sphere whose radius is about 0.4 of its atom's shortest bond.", "A label such as Y3 counts that element's sites, in the structure's order.", "The values with spin–orbit coupling rest on a further run, with no atom moved and the spins started along c. All the others leave it out.", "The polarisation is averaged over about 0.1 eV."], "caution": "Some of these results are doubtful; see the notes after them.", "values": {"magnetic_order": "ferromagnetic", "kind_of_order_is_decided_in_this_method": false, "net_moment_μB_per_formula_unit": 0.32, "magnetisation_T": 0.02, "site_moments_μB": {"Y3": 0.03}, "spin_polarisation_at_fermi_level_percent": 5, "with_spin_orbit": {"net_spin_moment_μB_per_formula_unit": 0.34}, "without_it_on_the_same_k_points": {"net_spin_moment_μB_per_formula_unit": 0.36}}, "structure": {"cell": {"a": 4.172, "b": 13.447, "c": 13.728}, "sites": [["Y", "4a", 0, 0, 0], ["Y", "4c", 0, 0.4362, 0.25], ["Y", "8f", 0, 0.2642, 0.6188], ["Bi", "4c", 0, 0.1081, 0.25], ["As", "8f", 0, 0.3662, 0.0581]], "relaxed_in": "r²SCAN+rVV10", "starting_structure": "a calculated one from the Alexandria database"}, "ground_state": {"method": "r²SCAN+rVV10", "program": "dft", "energy_above_hull_meV_per_atom": 27}, "notes_on_the_results": {"notes": ["The magnetic order is undecided, since a rougher run with opposed spins, which are slight within the atomic spheres, ended near or below parallel spins and wasn't followed up. The values are for the lowest of the other states. DFT often gives a metal weak moments that the real one lacks, so this one's may not be real.", "No state is clearly lower than this one, of those found from eight collinear starts. One rougher run, whose opposed spins are slight within the atomic spheres, ended 1.1 meV per magnetic atom above parallel spins, and isn't counted among the other states. The atoms that count as magnetic here are 3/4 of the Y."]}}